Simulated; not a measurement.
{"property": "binding energies and charge levels of a defect pair", "host": "wurtzite AlN", "formula": "AlN", "space_group": "P6_3mc", "defect": "Ge on a site of Al next to Y on a site of Al", "symbol": "Ge_Al–Y_Al", "method": "The defects' values and the gaps are calculated by DFT, and not measured. The main ones are the hybrid HSE06's, with PBE0's and r²SCAN's beside them where those were obtained. The program is the DFT code, a plane-wave PAW code, at 420 eV, with one mean-value k-point in each supercell. In every functional the cell is held at r²SCAN's lattice, and the host's sites and the distances between them are r²SCAN's. At each charge r²SCAN relaxed many starts in the small cell (sites, bonds made or broken, spins and random moves), and the best of those in the main cell. HSE06 then relaxed the best few at the charges that might be stable, with further starts where a carrier might settle on one atom. PBE0, whose gap is wider, relaxed HSE06's lowest states again. Charged cells have Kumagai and Oba's correction (Phys. Rev. B 89, 195205), by our own code, with the static permittivity. Band edges are the perfect crystal's in the same functional, a hybrid's from a coarse mesh plus r²SCAN's change to a fine one, and they aren't shifted to the measured gap. As a check of the size, r²SCAN's lowest structures were relaxed again in the large cell. There is no spin–orbit coupling, dispersion term or vibrational energy. Each run's spin is collinear and fixed. Open shells with no net spin were tried only on dangling bonds in a covalent crystal, or where some moments had turned over by themselves. Holes on separate anions were mostly tried only with parallel spins, so their net spin is undecided.", "known_error": "Against 60 measured levels of pairs, most of them in Si and none a deep one in an oxide, this method's HSE06 missed by 0.09 eV on average and by at most 0.42, so close levels or spins may be in the wrong order, and 14 of the 60 came out metastable or at or beyond a band's edge. Against 18 measured binding energies HSE06 missed by 0.21 eV on average and by at most 0.74, nearly always binding too strongly. Other functionals' values weren't checked against measurements. Levels in wide-gap oxides and nitrides are probably less sure, since they move with the share of exact exchange. The large cell moved about 95% of r²SCAN's levels and bindings by 0.09 eV or less, though it tends to move a layered host's further. Searching 61 defects again, with three times the random moves, found a lower state in HSE06 for 5 of them, by 0.2 to 0.5 eV, and at 7 of 183 stable charges.", "definitions": "The two parts are nearest neighbours of their kinds of site, and an interstitial lies beside its partner or on an atom beside it. A binding energy is the separate parts' energy less the pair's, so it's positive where they attract. At a fixed charge the parts share it in the cheapest way that their counted states allow, which may leave a hole (h⁺) or an electron (e⁻) to the crystal. At a given Fermi level each has its own stable charge, and electrons come and go at that level. A neutral defect is the lowest of its neutral state and its charged ones with their carriers given to the crystal, at the band's edge or self-trapped. Each charge has the lowest sites, shape and spin that were found for it, so a level may join states on unlike sites. Levels are thermodynamic. Stable charges, structures and unlabelled values are HSE06's. A level at or just beyond an edge is of a localised state, and may lie inside the real gap, above all where HSE06's is too narrow. Another functional's values are for the same charges, from its own valence band, and may lie outside its own gap. They're left out where no such state was obtained in it, or its lowest isn't counted. A state isn't counted if a carrier has over 30% of its weight spread on the far half of the atoms, so shallow, hydrogen-like levels are missing, and such a donor or acceptor shows as charged across the gap. Nor is one in which the host breaks down at an extreme charge, by joining its anions with more holes than the parts bring or by further atoms leaving their sites, though most that have a milder charge's shape do count, as do most pairs with v_O at +2. Such states weren't searched in full. A state's energy is its cell's less the perfect cell's, with its electrons exchanged at the valence band's top and no reservoir for its atoms. Its nearest atoms are in Å from its middle. An atom's moment is the spin in its share of the cell, which can be a neighbour's dangling bond's. A small v is a vacancy.", "notes_with_values_in_HSE06_unless_they_name_another_method": ["Some of these results are doubtful; see the notes after them."], "band_gap_eV": {"HSE06": 5.6, "PBE0": 6.32, "r2SCAN": 4.88}, "binding_energies": {"at_fixed_charge": [{"reaction": "Ge_Al(+1) + Y_Al(0) → Ge_Al–Y_Al(+1)", "binding_eV": {"HSE06": 0.02, "PBE0": 0.02, "r2SCAN": 0.03, "r2SCAN_in_the_large_cell": 0.02}}, {"reaction": "Ge_Al(-1) + Y_Al(0) → Ge_Al–Y_Al(-1)", "binding_eV": {"HSE06": 0.37, "PBE0": 0.37, "r2SCAN": 0.37, "r2SCAN_in_the_large_cell": 0.37}}, {"reaction": "Ge_Al(-1) + Y_Al(0) + e⁻ → Ge_Al–Y_Al(-2)", "binding_eV": {"HSE06": 0.41}}], "by_fermi_level_in_HSE06": [{"fermi_level": "the valence band's top", "reaction": "Ge_Al(+1) + Y_Al(+1) + e⁻ → Ge_Al–Y_Al(+1)", "binding_eV": {"HSE06": -0.09}}, {"fermi_level": "mid-gap", "reaction": "Ge_Al(+1) + Y_Al(0) → Ge_Al–Y_Al(+1)", "binding_eV": {"HSE06": 0.02}}, {"fermi_level": "the conduction band's bottom", "reaction": "Ge_Al(-1) + Y_Al(0) + e⁻ → Ge_Al–Y_Al(-2)", "binding_eV": {"HSE06": 0.41}}], "between_neutral_defects_in_HSE06": {"binding_eV": {"HSE06": 0.42}, "with_their_carriers_in_the_crystal": []}, "further_apart_in_r2SCAN": {"charge": 1, "about": "Some pairings beyond nearest neighbours, on the nearest pair's kinds of site, each relaxed once at its spin, with no search. A negative energy means that it's bound more strongly.", "pairings": [{"sites_apart_Å": 4.37, "energy_above_the_nearest_pair_eV": {"r2SCAN": 0.02}}, {"sites_apart_Å": 4.37, "energy_above_the_nearest_pair_eV": {"r2SCAN": 0.04}}]}}, "stable_charges_in_HSE06": [1, -1, -2], "charge_transition_levels": [{"transition": "(+1/-1)", "above_valence_band_eV": {"HSE06": 4.6, "PBE0": 4.98, "r2SCAN": 3.99, "r2SCAN_in_the_large_cell": 3.98}, "below_conduction_band_in_HSE06_eV": 1.0}, {"transition": "(-1/-2)", "above_valence_band_eV": {"HSE06": 5.56, "r2SCAN": 4.97}, "below_conduction_band_in_HSE06_eV": 0.04}], "levels_of_metastable_charges_between": [{"transition": "(+1/0)", "above_valence_band_eV": {"HSE06": 4.85, "r2SCAN": 4.19}, "below_conduction_band_in_HSE06_eV": 0.75}, {"transition": "(0/-1)", "above_valence_band_eV": {"HSE06": 4.34, "r2SCAN": 3.79}, "below_conduction_band_in_HSE06_eV": 1.25}], "parts_alone": {"Ge_Al": {"stable_charges_in_HSE06": [1, -1], "charge_transition_levels": [{"transition": "(+1/-1)", "above_valence_band_eV": {"HSE06": 4.77, "PBE0": 5.15, "r2SCAN": 4.16, "r2SCAN_in_the_large_cell": 4.16}, "below_conduction_band_in_HSE06_eV": 0.83}], "levels_of_metastable_charges_between": [{"transition": "(+1/0)", "above_valence_band_eV": {"HSE06": 5.24, "PBE0": 5.63, "r2SCAN": 4.56, "r2SCAN_in_the_large_cell": 4.56}, "below_conduction_band_in_HSE06_eV": 0.36}, {"transition": "(0/-1)", "above_valence_band_eV": {"HSE06": 4.3, "PBE0": 4.67, "r2SCAN": 3.76, "r2SCAN_in_the_large_cell": 3.75}, "below_conduction_band_in_HSE06_eV": 1.3}]}, "Y_Al": {"stable_charges_in_HSE06": [1, 0], "charge_transition_levels": [{"transition": "(+1/0)", "above_valence_band_eV": {"HSE06": 0.12, "PBE0": 0.48, "r2SCAN": -0.23, "r2SCAN_in_the_large_cell": -0.25}, "below_conduction_band_in_HSE06_eV": 5.48}], "levels_at_or_just_beyond_an_edge_in_HSE06": [{"transition": "(0/-1)", "above_valence_band_eV": {"HSE06": 5.86, "PBE0": 6.24, "r2SCAN": 5.24, "r2SCAN_in_the_large_cell": 5.26}, "below_conduction_band_in_HSE06_eV": -0.26, "below_conduction_band_in_PBE0_eV": 0.08}]}}, "states": [{"method": "HSE06", "charge": 2, "stable_for_fermi_levels_eV": null, "net_spin_μB": 1, "structure": "One Ge lies on a 4-fold site of Al, with 4 N at 1.84 to 1.88 Å. One Y lies on a 4-fold site of Al, with 5 N at 2.12 to 2.83 Å. Those two atoms are 3.30 Å apart. Its largest moments, in μB, are 0.68 on N.", "energy_eV": {"HSE06": -7069.441}, "of_which_Kumagai_Oba_correction_eV": 1.14}, {"method": "HSE06", "charge": 1, "stable_for_fermi_levels_eV": [0.0, 4.6], "net_spin_μB": 0, "structure": "One Ge lies on a 4-fold site of Al, with 4 N at 1.83 to 1.88 Å. One Y lies on a 4-fold site of Al, with 5 N at 2.14 to 2.90 Å. Those two atoms are 3.21 Å apart.", "energy_eV": {"HSE06": -7069.662}, "of_which_Kumagai_Oba_correction_eV": 0.396, "nearest_atoms": ["Ge -1.60 -0.01 0.04", "Y 1.60 0.01 -0.04", "N -0.23 -1.01 -0.64", "N -3.12 -0.88 -0.55", "N -1.53 1.78 -0.55", "N -1.54 0.01 1.92", "N 3.37 -1.03 -0.65", "N 1.57 2.07 -0.63", "N 1.57 0.01 2.15"], "next_state_found": {"method": "HSE06", "higher_by_eV": {"HSE06": 0.05}, "net_spin_μB": 0, "structure": "One Ge lies on a 4-fold site of Al, with 4 N at 1.84 to 1.90 Å. One Y lies on a 4-fold site of Al, with 5 N at 2.15 to 2.98 Å. Those two atoms are 3.13 Å apart."}}, {"method": "HSE06", "charge": 0, "stable_for_fermi_levels_eV": null, "net_spin_μB": 1, "structure": "One Ge lies on a 4-fold site of Al, with 4 N at 1.91 to 1.96 Å. One Y lies on a 4-fold site of Al, with 5 N at 2.16 to 2.93 Å. Those two atoms are 2.92 Å apart. Its largest moments, in μB, are 0.28 on Ge, 0.13 on N, 0.13 on N, 0.12 on Y and 0.11 on N.", "energy_eV": {"HSE06": -7064.815}, "of_which_Kumagai_Oba_correction_eV": 0}, {"method": "HSE06", "charge": -1, "stable_for_fermi_levels_eV": [4.6, 5.56], "net_spin_μB": 0, "structure": "One N lies between the sites, with 3 Al at 1.77 to 1.95 Å and 1 Y at 2.11 Å. One Ge lies on a 4-fold site of Al, with 3 N at 1.96 to 2.01 Å. One Y lies on a 4-fold site of Al, with 5 N at 2.11 to 3.06 Å. A 4-fold site of N is empty, 1.05 Å from the N, 1.85 Å from the Ge and 1.74 Å from the Y.", "energy_eV": {"HSE06": -7060.471}, "of_which_Kumagai_Oba_correction_eV": -0.0, "nearest_atoms": ["N 0.62 0.36 1.08", "Ge 0.24 0.14 -1.74", "Y -1.15 -0.67 0.57", "Al 1.99 -0.74 0.89", "Al 0.36 2.10 0.90", "Al 0.38 0.22 3.01", "N 1.85 -0.73 -2.46", "N 0.30 1.97 -2.45", "N -1.38 -0.80 -2.48", "N -3.02 0.31 0.00", "N -1.24 -2.78 0.00", "N -1.28 -0.74 2.82", "N 0.29 2.18 2.80", "N 2.03 -0.83 2.79"], "next_state_found": {"method": "HSE06", "higher_by_eV": {"HSE06": 0.16}, "net_spin_μB": 0, "structure": "One Ge lies on a 4-fold site of Al, with 3 N at 1.94 to 2.02 Å. One Y lies on a 4-fold site of Al, with 5 N at 2.16 to 3.01 Å. Those two atoms are 2.95 Å apart. Of the host's other atoms, these have drawn together: N–Al from 3.08 to 2.00 Å."}}, {"method": "HSE06", "charge": -2, "stable_for_fermi_levels_eV": [5.56, 5.6], "net_spin_μB": 1, "structure": "One N lies between the sites, with 3 Al at 1.76 to 1.92 Å and 1 Y at 2.12 Å. One Ge lies on a 4-fold site of Al, with 3 N at 2.03 to 2.05 Å. One Y lies on a 4-fold site of Al, with 5 N at 2.12 to 3.00 Å and 1 Ge at 2.65 Å. A 4-fold site of N is empty, 1.06 Å from the N, 1.79 Å from the Ge and 1.68 Å from the Y. Its largest moments, in μB, are 0.23 on Ge and 0.19 on Y.", "energy_eV": {"HSE06": -7054.909}, "of_which_Kumagai_Oba_correction_eV": 0.392, "nearest_atoms": ["N 0.64 0.37 1.09", "Ge 0.19 0.11 -1.68", "Y -1.12 -0.65 0.49", "Al 1.98 -0.75 0.88", "Al 0.34 2.10 0.88", "Al 0.38 0.22 2.99", "N -1.42 -0.82 -2.49", "N 1.88 -0.71 -2.48", "N 0.33 1.99 -2.47", "N -3.06 0.31 0.02", "N -1.26 -2.82 0.02", "N -1.28 -0.74 2.81", "N 0.28 2.18 2.80", "N 2.03 -0.84 2.79"], "next_state_found": {"method": "HSE06", "higher_by_eV": {"HSE06": 0.26}, "net_spin_μB": 1, "structure": "One Y lies on a 4-fold site of Al, with 5 N at 2.17 to 3.01 Å. One Ge lies on a 4-fold site of Al, with 3 N at 2.01 to 2.30 Å. Those two atoms are 2.90 Å apart. Of the host's other atoms, these have drawn together: Al–N from 3.08 to 1.97 Å. Its largest moments, in μB, are 0.34 on Ge, 0.13 on Y and 0.13 on N."}}, {"method": "HSE06", "charge": -3, "stable_for_fermi_levels_eV": null, "net_spin_μB": 0, "structure": "One Y lies on a 4-fold site of Al, with 5 N at 2.17 to 3.02 Å. One Ge lies 0.42 Å from a 4-fold site of Al, with 3 N at 2.05 to 2.56 Å. Those two atoms are 2.83 Å apart. Of the host's other atoms, these have drawn together: Al–N from 3.08 to 1.97 Å.", "energy_eV": {"HSE06": -7048.986}, "of_which_Kumagai_Oba_correction_eV": 1.055}, {"method": "HSE06", "charge": -4, "stable_for_fermi_levels_eV": null, "net_spin_μB": 1, "structure": "One Ge lies 0.57 Å from a 4-fold site of Al, with 3 N at 2.07 to 2.67 Å and 1 Al at 2.57 Å. One Y lies on a 4-fold site of Al, with 5 N at 2.15 to 3.08 Å and 1 Ge at 2.76 Å. Those two atoms are 2.76 Å apart. Of the host's other atoms, these have drawn together: Al–N from 3.08 to 1.91 Å. Its largest moments, in μB, are 0.39 on Ge.", "energy_eV": {"HSE06": -7042.398}, "of_which_Kumagai_Oba_correction_eV": 2.187}], "search": {"charges_tried": [-5, -4, -3, -2, -1, 0, 1, 2, 3], "r2SCAN_relaxations_in_the_small_cell": 483, "r2SCAN_relaxations_in_the_main_cell": 73, "HSE06_relaxations": 27}, "host_crystal": {"lattice": "relaxed in r²SCAN", "primitive_cell_Å": ["3.1066 0.0000 0.0000", "-1.5533 2.6904 0.0000", "0.0000 0.0000 4.9785"], "atoms_Å": ["Al 0.0000 1.7936 0.0010", "Al 1.5533 0.8968 2.4902", "N 0.0000 1.7936 1.9008", "N 1.5533 0.8968 4.3900"], "static_permittivity_in_r2SCAN_xx_yy_zz": [7.7, 7.7, 9.1], "supercells": {"small": {"atoms": 72, "nearest_image_Å": 9.6}, "main": {"atoms": 160, "nearest_image_Å": 12.4, "matrix": [[-4, 0, 0], [1, -2, 2], [2, 5, 0]], "k_point": [0.188, 0.145, 0.25]}, "large": {"atoms": 320, "nearest_image_Å": 15.9}}}, "notes_on_the_results": {"notes_with_values_in_HSE06_unless_they_name_another_method": ["Ge_Al–Y_Al(-1) has more of the host's atoms off their sites than at +1, so its further carriers may be held by the rearranged host as much as by the defect.", "Ge_Al–Y_Al(-2) has more of the host's atoms off their sites than at +1, so its further carriers may be held by the rearranged host as much as by the defect.", "Ge_Al–Y_Al(-2) has more electrons than such parts usually hold, near the conduction band, so some may be the host's own.", "Ge_Al–Y_Al(-2) wasn't searched in full, and its shape wasn't carried to further charges."]}, "run_times": ["search of many r²SCAN relaxations, four at a time, in the small cell, 12 runs (72 atoms): 339 to 1,372 s each on 16 vCPUs (AMD EPYC, Intel Xeon).", "r²SCAN relaxation, in the main cell, 77 runs: 26 to 179 s each on 8 vCPUs (AMD EPYC, Intel Xeon).", "HSE06 band edges, in the primitive cell (4 atoms): 8 s on 32 vCPUs (AMD EPYC).", "r²SCAN band edges, in the primitive cell, 2 runs (4 atoms): 6 to 10 s each on 32 vCPUs (AMD EPYC).", "HSE06 relaxation, in the main cell, 28 runs: 5 to 15 s each on one H100.", "r²SCAN relaxation, in the large cell: 29 s on 32 vCPUs (AMD EPYC).", "r²SCAN relaxation, in the large cell, 3 runs: 5 to 6 s each on one H100.", "PBE0 relaxation, in the main cell, 4 runs: 4 to 5 s each on one H100.", "PBE0 band edges, in the primitive cell (4 atoms): 9 s on 32 vCPUs (AMD EPYC)."]}